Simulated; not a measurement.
{"series": "Dopants on 6.25% of the As sites of BAs (2.3×10²¹ cm⁻³)", "what_changes": "the dopant", "about": "These values are gathered from the members' own records, and the series may have further members that aren't given here. A pair of members is compared in the methods that have both. The methods disagree on it if two put it in opposite orders, each by more than any stated margin, and it's otherwise too close to tell if one is within that margin. Signs are counted likewise. A percentage is null where the mean size is within the margin. Agreement between methods doesn't show that they're right.", "quantities": [{"quantity": "free electrons for each dopant, with holes negative", "methods_and_checks": ["Plane-wave PAW calculations in VASP 6.6.1 (our patched build) of ordered supercells with the undoped lattice, on r²SCAN's structures (with rVV10 in a layered host), with no spin–orbit coupling. Our own script unfolds their bands onto the host's."], "members": [{"member": "C", "HSE06": -1.0, "r²SCAN": -1.0, "TASK": -1.0, "LAK": -1.0}, {"member": "O", "note": "It lowers its site's symmetry to the point group mm2. In HSE06, r²SCAN, TASK and LAK it has a moment. In HSE06, r²SCAN, TASK and LAK a band edge isn't well defined.", "HSE06": 0.0, "r²SCAN": 0.0, "TASK": 0.0, "LAK": 0.0}, {"member": "Si", "note": "In HSE06, r²SCAN, TASK and LAK its effect on the Fermi level is uncertain.", "HSE06": -1.0, "r²SCAN": -1.0, "TASK": -1.0, "LAK": -1.0}, {"member": "S", "note": "In HSE06, r²SCAN, TASK and LAK its effect on the Fermi level is uncertain.", "HSE06": 1.0, "r²SCAN": 1.0, "TASK": 1.0, "LAK": 1.0}, {"member": "Ge", "note": "In HSE06, r²SCAN, TASK and LAK its effect on the Fermi level is uncertain.", "HSE06": -1.0, "r²SCAN": -1.0, "TASK": -1.0, "LAK": -1.0}, {"member": "Se", "HSE06": 1.0, "r²SCAN": 1.0, "TASK": 1.0, "LAK": 1.0}, {"member": "Te", "HSE06": 1.0, "r²SCAN": 1.0, "TASK": 1.0, "LAK": 1.0}], "agreement": {"margin": 0.15, "all methods": {"on_each_member's_sign": {"agree": 6, "disagree": 0, "too_close_to_tell": 1}, "on_each_pair's_order": {"agree": 15, "disagree": 0, "too_close_to_tell": 6}}, "r²SCAN against HSE06": {"on_each_member's_sign": {"agree": 6, "disagree": 0, "too_close_to_tell": 1}, "on_each_pair's_order": {"agree": 15, "disagree": 0, "too_close_to_tell": 6}, "mean_difference": 0.0, "mean_absolute_difference_as_percent_of_the_mean_size": 0.0, "mean_absolute_difference_in_changes_between_members_as_percent_of_their_mean_size": 0.0}, "TASK against HSE06": {"on_each_member's_sign": {"agree": 6, "disagree": 0, "too_close_to_tell": 1}, "on_each_pair's_order": {"agree": 15, "disagree": 0, "too_close_to_tell": 6}, "mean_difference": 0.0, "mean_absolute_difference_as_percent_of_the_mean_size": 0.0, "mean_absolute_difference_in_changes_between_members_as_percent_of_their_mean_size": 0.0}, "LAK against HSE06": {"on_each_member's_sign": {"agree": 6, "disagree": 0, "too_close_to_tell": 1}, "on_each_pair's_order": {"agree": 15, "disagree": 0, "too_close_to_tell": 6}, "mean_difference": 0.0, "mean_absolute_difference_as_percent_of_the_mean_size": 0.0, "mean_absolute_difference_in_changes_between_members_as_percent_of_their_mean_size": 0.0}}}, {"quantity": "the change in the gap between the host's band edges, at the undoped lattice, in eV", "methods_and_checks": ["Plane-wave PAW calculations in VASP 6.6.1 (our patched build) of ordered supercells with the undoped lattice, on r²SCAN's structures (with rVV10 in a layered host), with no spin–orbit coupling. Our own script unfolds their bands onto the host's. None of these functionals has the carriers' dynamical screening, which narrows a real doped crystal's gap, and only the hybrid has part of their exchange. The gap's narrowing by carriers missed our check: for Si in β-Ga₂O₃ and Zn in GaAs, HSE06 gave only about 12% of that inferred from measurements, and the meta-GGAs about 5%. For 11 isovalent dopants in tetrahedral hosts and In₂O₃, HSE06's change of gap, with the lattice free, always had the measured sign, and a median error of 0.02 eV, or 18% (15 to 34% in the meta-GGAs). It missed our check on the differences between one host's dopants. The array's shape matters. For 147 dopants in two shapes of cell, scaled to one concentration, r²SCAN's change of gap differed by a median of 0.012 eV (28% of it), and for one in ten by over 0.04 eV, or more than its own size. The edges are the host's own, at Γ and at 0.80 of the way from Γ to X, and each is the mean of any states that the dopant splits, at one k-point of the cell. Its own states, a split-off one or another valley may lie further into the gap."], "members": [{"member": "C", "HSE06": -0.07, "r²SCAN": 0.004, "TASK": 0.012, "LAK": -0.006}, {"member": "O", "note": "It lowers its site's symmetry to the point group mm2. In HSE06, r²SCAN, TASK and LAK it has a moment. In HSE06, r²SCAN, TASK and LAK a band edge isn't well defined."}, {"member": "Si", "note": "In HSE06, r²SCAN, TASK and LAK its effect on the Fermi level is uncertain.", "HSE06": -0.15, "r²SCAN": -0.073, "TASK": -0.087, "LAK": -0.075}, {"member": "S", "note": "In HSE06, r²SCAN, TASK and LAK its effect on the Fermi level is uncertain.", "HSE06": -0.028, "r²SCAN": 0.003, "TASK": -0.01, "LAK": -0.007}, {"member": "Ge", "note": "In HSE06, r²SCAN, TASK and LAK its effect on the Fermi level is uncertain.", "HSE06": -0.174, "r²SCAN": -0.093, "TASK": -0.107, "LAK": -0.098}, {"member": "Se", "HSE06": -0.057, "r²SCAN": -0.016, "TASK": -0.021, "LAK": -0.023}, {"member": "Te", "HSE06": -0.113, "r²SCAN": -0.066, "TASK": -0.089, "LAK": -0.08}], "agreement": {"margin": 0.01, "all methods": {"on_each_member's_sign": {"agree": 4, "disagree": 1, "too_close_to_tell": 1}, "on_each_pair's_order": {"agree": 12, "disagree": 2, "too_close_to_tell": 1}}, "r²SCAN against HSE06": {"on_each_member's_sign": {"agree": 4, "disagree": 0, "too_close_to_tell": 2}, "on_each_pair's_order": {"agree": 12, "disagree": 1, "too_close_to_tell": 2}, "mean_difference": 0.0585, "mean_absolute_difference_as_percent_of_the_mean_size": 59.3, "mean_absolute_difference_in_changes_between_members_as_percent_of_their_mean_size": 36.6}, "TASK against HSE06": {"on_each_member's_sign": {"agree": 4, "disagree": 1, "too_close_to_tell": 1}, "on_each_pair's_order": {"agree": 12, "disagree": 2, "too_close_to_tell": 1}, "mean_difference": 0.0483, "mean_absolute_difference_as_percent_of_the_mean_size": 49.0, "mean_absolute_difference_in_changes_between_members_as_percent_of_their_mean_size": 45.2}, "LAK against HSE06": {"on_each_member's_sign": {"agree": 4, "disagree": 0, "too_close_to_tell": 2}, "on_each_pair's_order": {"agree": 12, "disagree": 1, "too_close_to_tell": 2}, "mean_difference": 0.0505, "mean_absolute_difference_as_percent_of_the_mean_size": 51.2, "mean_absolute_difference_in_changes_between_members_as_percent_of_their_mean_size": 41.0}}}, {"quantity": "the change in the gap once the lattice is free, in eV", "methods_and_checks": ["Plane-wave PAW calculations in VASP 6.6.1 (our patched build) of ordered supercells with the undoped lattice, on r²SCAN's structures (with rVV10 in a layered host), with no spin–orbit coupling. Our own script unfolds their bands onto the host's. None of these functionals has the carriers' dynamical screening, which narrows a real doped crystal's gap, and only the hybrid has part of their exchange. The gap's narrowing by carriers missed our check: for Si in β-Ga₂O₃ and Zn in GaAs, HSE06 gave only about 12% of that inferred from measurements, and the meta-GGAs about 5%. For 11 isovalent dopants in tetrahedral hosts and In₂O₃, HSE06's change of gap, with the lattice free, always had the measured sign, and a median error of 0.02 eV, or 18% (15 to 34% in the meta-GGAs). It missed our check on the differences between one host's dopants. The array's shape matters. For 147 dopants in two shapes of cell, scaled to one concentration, r²SCAN's change of gap differed by a median of 0.012 eV (28% of it), and for one in ten by over 0.04 eV, or more than its own size. The edges are the host's own, at Γ and at 0.80 of the way from Γ to X, and each is the mean of any states that the dopant splits, at one k-point of the cell. Its own states, a split-off one or another valley may lie further into the gap. To that is added the undoped host's change of gap, in r²SCAN, under the strain that would free the doped cell."], "members": [{"member": "C", "HSE06": -0.109, "r²SCAN": -0.035, "TASK": -0.027, "LAK": -0.045}, {"member": "O", "note": "It lowers its site's symmetry to the point group mm2. In HSE06, r²SCAN, TASK and LAK it has a moment. In HSE06, r²SCAN, TASK and LAK a band edge isn't well defined."}, {"member": "Si", "note": "In HSE06, r²SCAN, TASK and LAK its effect on the Fermi level is uncertain.", "HSE06": -0.155, "r²SCAN": -0.078, "TASK": -0.093, "LAK": -0.08}, {"member": "S", "note": "In HSE06, r²SCAN, TASK and LAK its effect on the Fermi level is uncertain.", "HSE06": -0.038, "r²SCAN": -0.007, "TASK": -0.02, "LAK": -0.017}, {"member": "Ge", "note": "In HSE06, r²SCAN, TASK and LAK its effect on the Fermi level is uncertain.", "HSE06": -0.174, "r²SCAN": -0.093, "TASK": -0.107, "LAK": -0.098}, {"member": "Se", "HSE06": -0.054, "r²SCAN": -0.013, "TASK": -0.018, "LAK": -0.02}, {"member": "Te", "HSE06": -0.093, "r²SCAN": -0.046, "TASK": -0.068, "LAK": -0.06}], "agreement": {"margin": 0.01, "all methods": {"on_each_member's_sign": {"agree": 5, "disagree": 0, "too_close_to_tell": 1}, "on_each_pair's_order": {"agree": 11, "disagree": 1, "too_close_to_tell": 3}}, "r²SCAN against HSE06": {"on_each_member's_sign": {"agree": 5, "disagree": 0, "too_close_to_tell": 1}, "on_each_pair's_order": {"agree": 13, "disagree": 1, "too_close_to_tell": 1}, "mean_difference": 0.0585, "mean_absolute_difference_as_percent_of_the_mean_size": 56.3, "mean_absolute_difference_in_changes_between_members_as_percent_of_their_mean_size": 38.5}, "TASK against HSE06": {"on_each_member's_sign": {"agree": 6, "disagree": 0}, "on_each_pair's_order": {"agree": 11, "disagree": 1, "too_close_to_tell": 3}, "mean_difference": 0.0483, "mean_absolute_difference_as_percent_of_the_mean_size": 46.5, "mean_absolute_difference_in_changes_between_members_as_percent_of_their_mean_size": 47.2}, "LAK against HSE06": {"on_each_member's_sign": {"agree": 6, "disagree": 0}, "on_each_pair's_order": {"agree": 13, "disagree": 1, "too_close_to_tell": 1}, "mean_difference": 0.0505, "mean_absolute_difference_as_percent_of_the_mean_size": 48.6, "mean_absolute_difference_in_changes_between_members_as_percent_of_their_mean_size": 43.1}}}, {"quantity": "the Fermi level's depth into the valence band, in eV", "methods_and_checks": ["Plane-wave PAW calculations in VASP 6.6.1 (our patched build) of ordered supercells with the undoped lattice, on r²SCAN's structures (with rVV10 in a layered host), with no spin–orbit coupling. Our own script unfolds their bands onto the host's. The rise of the absorption edge, or of the Fermi level over the valence edge, missed our check: for 10 donors in oxides and GaN, HSE06's was always above the measured one, by a median of 0.24 eV, or 82%, and the meta-GGAs' by 0.23 to 0.29 eV. It had the right order in 39 of the 41 pairs of one lab's samples that differ by over 0.05 eV. Between two shapes of cell, for 120 donors and acceptors in r²SCAN, the dopant's effect on the Fermi level differed by a median of 0.006 eV (2% of its depth), and for one in ten by over 0.04 eV (9%). Its effect on the mass differed by under 4% of the mass for nine in ten."], "members": [{"member": "C", "HSE06": 0.587, "r²SCAN": 0.569, "TASK": 0.637, "LAK": 0.566}, {"member": "Si", "note": "In HSE06, r²SCAN, TASK and LAK its effect on the Fermi level is uncertain.", "HSE06": 0.574, "r²SCAN": 0.556, "TASK": 0.627, "LAK": 0.551}, {"member": "Ge", "note": "In HSE06, r²SCAN, TASK and LAK its effect on the Fermi level is uncertain.", "HSE06": 0.568, "r²SCAN": 0.554, "TASK": 0.625, "LAK": 0.544}], "agreement": {"margin": 0.03, "all methods": {"on_each_member's_sign": {"agree": 3, "disagree": 0}, "on_each_pair's_order": {"agree": 0, "disagree": 0, "too_close_to_tell": 3}}, "r²SCAN against HSE06": {"on_each_member's_sign": {"agree": 3, "disagree": 0}, "on_each_pair's_order": {"agree": 0, "disagree": 0, "too_close_to_tell": 3}, "mean_difference": -0.0167, "mean_absolute_difference_as_percent_of_the_mean_size": 2.9, "mean_absolute_difference_in_changes_between_members_as_percent_of_their_mean_size": null}, "TASK against HSE06": {"on_each_member's_sign": {"agree": 3, "disagree": 0}, "on_each_pair's_order": {"agree": 0, "disagree": 0, "too_close_to_tell": 3}, "mean_difference": 0.0533, "mean_absolute_difference_as_percent_of_the_mean_size": 9.3, "mean_absolute_difference_in_changes_between_members_as_percent_of_their_mean_size": null}, "LAK against HSE06": {"on_each_member's_sign": {"agree": 3, "disagree": 0}, "on_each_pair's_order": {"agree": 0, "disagree": 0, "too_close_to_tell": 3}, "mean_difference": -0.0227, "mean_absolute_difference_as_percent_of_the_mean_size": 3.9, "mean_absolute_difference_in_changes_between_members_as_percent_of_their_mean_size": null}}}, {"quantity": "the holes' optical mass, in free electron masses", "methods_and_checks": ["Plane-wave PAW calculations in VASP 6.6.1 (our patched build) of ordered supercells with the undoped lattice, on r²SCAN's structures (with rVV10 in a layered host), with no spin–orbit coupling. Our own script unfolds their bands onto the host's. The masses missed our check against measured plasma energies: for 10 pairs of host and dopant, HSE06's median error was 32%, and the meta-GGAs' 19 to 34%. In HSE06, Mo in In₂O₃ got no mass, and counts as a miss. P in Ge was within 1%, Sn in In₂O₃ about 10% too light, C in GaAs 45% too heavy, and Nb in SrTiO₃ 65% too light. Two labs' masses for Al in ZnO themselves differ by a factor of 1.8. Between two shapes of cell, for 120 donors and acceptors in r²SCAN, the dopant's effect on the Fermi level differed by a median of 0.006 eV (2% of its depth), and for one in ten by over 0.04 eV (9%). Its effect on the mass differed by under 4% of the mass for nine in ten."], "members": [{"member": "C", "HSE06": 0.378, "r²SCAN": 0.385, "TASK": 0.348, "LAK": 0.394}, {"member": "Si", "note": "In HSE06, r²SCAN, TASK and LAK its effect on the Fermi level is uncertain.", "HSE06": 0.378, "r²SCAN": 0.386, "TASK": 0.347, "LAK": 0.394}, {"member": "Ge", "note": "In HSE06, r²SCAN, TASK and LAK its effect on the Fermi level is uncertain.", "HSE06": 0.374, "r²SCAN": 0.381, "TASK": 0.343, "LAK": 0.391}], "agreement": {"margin": 0.03, "all methods": {"on_each_member's_sign": {"agree": 3, "disagree": 0}, "on_each_pair's_order": {"agree": 0, "disagree": 0, "too_close_to_tell": 3}}, "r²SCAN against HSE06": {"on_each_member's_sign": {"agree": 3, "disagree": 0}, "on_each_pair's_order": {"agree": 0, "disagree": 0, "too_close_to_tell": 3}, "mean_difference": 0.00733, "mean_absolute_difference_as_percent_of_the_mean_size": 1.9, "mean_absolute_difference_in_changes_between_members_as_percent_of_their_mean_size": null}, "TASK against HSE06": {"on_each_member's_sign": {"agree": 3, "disagree": 0}, "on_each_pair's_order": {"agree": 0, "disagree": 0, "too_close_to_tell": 3}, "mean_difference": -0.0307, "mean_absolute_difference_as_percent_of_the_mean_size": 8.1, "mean_absolute_difference_in_changes_between_members_as_percent_of_their_mean_size": null}, "LAK against HSE06": {"on_each_member's_sign": {"agree": 3, "disagree": 0}, "on_each_pair's_order": {"agree": 0, "disagree": 0, "too_close_to_tell": 3}, "mean_difference": 0.0163, "mean_absolute_difference_as_percent_of_the_mean_size": 4.3, "mean_absolute_difference_in_changes_between_members_as_percent_of_their_mean_size": null}}}, {"quantity": "the holes' optical mass over that of the undoped host's rigid bands with as many, less one, in %", "methods_and_checks": ["Plane-wave PAW calculations in VASP 6.6.1 (our patched build) of ordered supercells with the undoped lattice, on r²SCAN's structures (with rVV10 in a layered host), with no spin–orbit coupling. Our own script unfolds their bands onto the host's. Between two shapes of cell, for 120 donors and acceptors in r²SCAN, the dopant's effect on the Fermi level differed by a median of 0.006 eV (2% of its depth), and for one in ten by over 0.04 eV (9%). Its effect on the mass differed by under 4% of the mass for nine in ten."], "members": [{"member": "C", "HSE06": 0.0, "r²SCAN": 3.0, "TASK": 3.0, "LAK": 2.0}, {"member": "Si", "note": "In HSE06, r²SCAN, TASK and LAK its effect on the Fermi level is uncertain.", "HSE06": 0.0, "r²SCAN": 3.0, "TASK": 2.0, "LAK": 2.0}, {"member": "Ge", "note": "In HSE06, r²SCAN, TASK and LAK its effect on the Fermi level is uncertain.", "HSE06": -1.0, "r²SCAN": 1.0, "TASK": 1.0, "LAK": 2.0}], "agreement": {"margin": 8.0, "all methods": {"on_each_member's_sign": {"agree": 0, "disagree": 0, "too_close_to_tell": 3}, "on_each_pair's_order": {"agree": 0, "disagree": 0, "too_close_to_tell": 3}}, "r²SCAN against HSE06": {"on_each_member's_sign": {"agree": 0, "disagree": 0, "too_close_to_tell": 3}, "on_each_pair's_order": {"agree": 0, "disagree": 0, "too_close_to_tell": 3}, "mean_difference": 2.67, "mean_absolute_difference_as_percent_of_the_mean_size": null, "mean_absolute_difference_in_changes_between_members_as_percent_of_their_mean_size": null}, "TASK against HSE06": {"on_each_member's_sign": {"agree": 0, "disagree": 0, "too_close_to_tell": 3}, "on_each_pair's_order": {"agree": 0, "disagree": 0, "too_close_to_tell": 3}, "mean_difference": 2.33, "mean_absolute_difference_as_percent_of_the_mean_size": null, "mean_absolute_difference_in_changes_between_members_as_percent_of_their_mean_size": null}, "LAK against HSE06": {"on_each_member's_sign": {"agree": 0, "disagree": 0, "too_close_to_tell": 3}, "on_each_pair's_order": {"agree": 0, "disagree": 0, "too_close_to_tell": 3}, "mean_difference": 2.33, "mean_absolute_difference_as_percent_of_the_mean_size": null, "mean_absolute_difference_in_changes_between_members_as_percent_of_their_mean_size": null}}}, {"quantity": "the lattice's mean linear strain over the dopants' density, in Å³", "methods_and_checks": ["r²SCAN in VASP 6.6.1 (our patched build): the stress of an ordered supercell, relaxed at the undoped lattice, over the host's stiffness. Against measured lattices, for 17 dopants in Si, Ge, diamond, GaAs, GaSb and two oxides, the median error in the strain over the dopants' density was 0.25 Å³, or 9%, with every sign right, which passed our check. In those oxides, Nb's in SrTiO₃ was 1% too large, and Sn's in In₂O₃ 37% too small. It has no layered host."], "members": [{"member": "C", "r²SCAN": -5.46}, {"member": "O", "note": "It lowers its site's symmetry to the point group mm2. In HSE06, r²SCAN, TASK and LAK it has a moment. In HSE06, r²SCAN, TASK and LAK a band edge isn't well defined.", "r²SCAN": -0.86}, {"member": "Si", "note": "In HSE06, r²SCAN, TASK and LAK its effect on the Fermi level is uncertain.", "r²SCAN": -0.7}, {"member": "S", "note": "In HSE06, r²SCAN, TASK and LAK its effect on the Fermi level is uncertain.", "r²SCAN": -1.35}, {"member": "Ge", "note": "In HSE06, r²SCAN, TASK and LAK its effect on the Fermi level is uncertain.", "r²SCAN": 0.0}, {"member": "Se", "r²SCAN": 0.42}, {"member": "Te", "r²SCAN": 2.82}]}, {"quantity": "the scattering potential for holes, in eV Å³", "methods_and_checks": ["Plane-wave PAW calculations in VASP 6.6.1 (our patched build) of ordered supercells with the undoped lattice, on r²SCAN's structures (with rVV10 in a layered host), with no spin–orbit coupling. Our own script unfolds their bands onto the host's. The array folds host states near the valence edge onto each other, and the dopant's self-consistent potential mixes them. The scattering potential is the root-mean-square matrix element between those that first become nearly level, about 0.52 eV from the edge and 0.93 Å⁻¹ apart, times the cell's volume. Where a second band is nearly level at the same wavevector, the mean includes the element with it too, which may be zero by symmetry. In the Born approximation the rate of scattering between them goes as its square. It isn't a mobility, and says nothing of scattering between other states. It's left out where the dopant mixes them strongly with further levels. It hasn't been checked against measurements."], "members": [{"member": "C", "HSE06": 31.0, "r²SCAN": 27.0, "TASK": 30.0, "LAK": 24.0}, {"member": "Si", "note": "In HSE06, r²SCAN, TASK and LAK its effect on the Fermi level is uncertain.", "HSE06": 62.0, "r²SCAN": 57.0, "TASK": 62.0, "LAK": 59.0}, {"member": "Ge", "note": "In HSE06, r²SCAN, TASK and LAK its effect on the Fermi level is uncertain.", "HSE06": 83.0, "r²SCAN": 75.0, "TASK": 81.0, "LAK": 78.0}], "agreement": {"margin": 10.0, "all methods": {"on_each_member's_sign": {"agree": 3, "disagree": 0}, "on_each_pair's_order": {"agree": 3, "disagree": 0}}, "r²SCAN against HSE06": {"on_each_member's_sign": {"agree": 3, "disagree": 0}, "on_each_pair's_order": {"agree": 3, "disagree": 0}, "mean_difference": -5.67, "mean_absolute_difference_as_percent_of_the_mean_size": 9.7, "mean_absolute_difference_in_changes_between_members_as_percent_of_their_mean_size": 7.7}, "TASK against HSE06": {"on_each_member's_sign": {"agree": 3, "disagree": 0}, "on_each_pair's_order": {"agree": 3, "disagree": 0}, "mean_difference": -1.0, "mean_absolute_difference_as_percent_of_the_mean_size": 1.7, "mean_absolute_difference_in_changes_between_members_as_percent_of_their_mean_size": 3.8}, "LAK against HSE06": {"on_each_member's_sign": {"agree": 3, "disagree": 0}, "on_each_pair's_order": {"agree": 3, "disagree": 0}, "mean_difference": -5.0, "mean_absolute_difference_as_percent_of_the_mean_size": 8.5, "mean_absolute_difference_in_changes_between_members_as_percent_of_their_mean_size": 7.7}}}, {"quantity": "the Fermi level's depth into the conduction band, in eV", "methods_and_checks": ["Plane-wave PAW calculations in VASP 6.6.1 (our patched build) of ordered supercells with the undoped lattice, on r²SCAN's structures (with rVV10 in a layered host), with no spin–orbit coupling. Our own script unfolds their bands onto the host's. The rise of the absorption edge, or of the Fermi level over the valence edge, missed our check: for 10 donors in oxides and GaN, HSE06's was always above the measured one, by a median of 0.24 eV, or 82%, and the meta-GGAs' by 0.23 to 0.29 eV. It had the right order in 39 of the 41 pairs of one lab's samples that differ by over 0.05 eV. Between two shapes of cell, for 120 donors and acceptors in r²SCAN, the dopant's effect on the Fermi level differed by a median of 0.006 eV (2% of its depth), and for one in ten by over 0.04 eV (9%). Its effect on the mass differed by under 4% of the mass for nine in ten."], "members": [{"member": "S", "note": "In HSE06, r²SCAN, TASK and LAK its effect on the Fermi level is uncertain.", "HSE06": 0.434, "r²SCAN": 0.416, "TASK": 0.441, "LAK": 0.408}, {"member": "Se", "HSE06": 0.435, "r²SCAN": 0.417, "TASK": 0.443, "LAK": 0.409}, {"member": "Te", "HSE06": 0.456, "r²SCAN": 0.439, "TASK": 0.466, "LAK": 0.434}], "agreement": {"margin": 0.03, "all methods": {"on_each_member's_sign": {"agree": 3, "disagree": 0}, "on_each_pair's_order": {"agree": 0, "disagree": 0, "too_close_to_tell": 3}}, "r²SCAN against HSE06": {"on_each_member's_sign": {"agree": 3, "disagree": 0}, "on_each_pair's_order": {"agree": 0, "disagree": 0, "too_close_to_tell": 3}, "mean_difference": -0.0177, "mean_absolute_difference_as_percent_of_the_mean_size": 4.0, "mean_absolute_difference_in_changes_between_members_as_percent_of_their_mean_size": null}, "TASK against HSE06": {"on_each_member's_sign": {"agree": 3, "disagree": 0}, "on_each_pair's_order": {"agree": 0, "disagree": 0, "too_close_to_tell": 3}, "mean_difference": 0.00833, "mean_absolute_difference_as_percent_of_the_mean_size": 1.9, "mean_absolute_difference_in_changes_between_members_as_percent_of_their_mean_size": null}, "LAK against HSE06": {"on_each_member's_sign": {"agree": 3, "disagree": 0}, "on_each_pair's_order": {"agree": 0, "disagree": 0, "too_close_to_tell": 3}, "mean_difference": -0.0247, "mean_absolute_difference_as_percent_of_the_mean_size": 5.6, "mean_absolute_difference_in_changes_between_members_as_percent_of_their_mean_size": null}}}, {"quantity": "the electrons' optical mass, in free electron masses", "methods_and_checks": ["Plane-wave PAW calculations in VASP 6.6.1 (our patched build) of ordered supercells with the undoped lattice, on r²SCAN's structures (with rVV10 in a layered host), with no spin–orbit coupling. Our own script unfolds their bands onto the host's. The masses missed our check against measured plasma energies: for 10 pairs of host and dopant, HSE06's median error was 32%, and the meta-GGAs' 19 to 34%. In HSE06, Mo in In₂O₃ got no mass, and counts as a miss. P in Ge was within 1%, Sn in In₂O₃ about 10% too light, C in GaAs 45% too heavy, and Nb in SrTiO₃ 65% too light. Two labs' masses for Al in ZnO themselves differ by a factor of 1.8. Between two shapes of cell, for 120 donors and acceptors in r²SCAN, the dopant's effect on the Fermi level differed by a median of 0.006 eV (2% of its depth), and for one in ten by over 0.04 eV (9%). Its effect on the mass differed by under 4% of the mass for nine in ten."], "members": [{"member": "S", "note": "In HSE06, r²SCAN, TASK and LAK its effect on the Fermi level is uncertain.", "HSE06": 0.397, "r²SCAN": 0.417, "TASK": 0.398, "LAK": 0.435}, {"member": "Se", "HSE06": 0.394, "r²SCAN": 0.414, "TASK": 0.395, "LAK": 0.431}, {"member": "Te", "HSE06": 0.387, "r²SCAN": 0.405, "TASK": 0.387, "LAK": 0.421}], "agreement": {"margin": 0.03, "all methods": {"on_each_member's_sign": {"agree": 3, "disagree": 0}, "on_each_pair's_order": {"agree": 0, "disagree": 0, "too_close_to_tell": 3}}, "r²SCAN against HSE06": {"on_each_member's_sign": {"agree": 3, "disagree": 0}, "on_each_pair's_order": {"agree": 0, "disagree": 0, "too_close_to_tell": 3}, "mean_difference": 0.0193, "mean_absolute_difference_as_percent_of_the_mean_size": 4.9, "mean_absolute_difference_in_changes_between_members_as_percent_of_their_mean_size": null}, "TASK against HSE06": {"on_each_member's_sign": {"agree": 3, "disagree": 0}, "on_each_pair's_order": {"agree": 0, "disagree": 0, "too_close_to_tell": 3}, "mean_difference": 0.000667, "mean_absolute_difference_as_percent_of_the_mean_size": 0.2, "mean_absolute_difference_in_changes_between_members_as_percent_of_their_mean_size": null}, "LAK against HSE06": {"on_each_member's_sign": {"agree": 3, "disagree": 0}, "on_each_pair's_order": {"agree": 0, "disagree": 0, "too_close_to_tell": 3}, "mean_difference": 0.0363, "mean_absolute_difference_as_percent_of_the_mean_size": 9.3, "mean_absolute_difference_in_changes_between_members_as_percent_of_their_mean_size": null}}}, {"quantity": "the electrons' optical mass over that of the undoped host's rigid bands with as many, less one, in %", "methods_and_checks": ["Plane-wave PAW calculations in VASP 6.6.1 (our patched build) of ordered supercells with the undoped lattice, on r²SCAN's structures (with rVV10 in a layered host), with no spin–orbit coupling. Our own script unfolds their bands onto the host's. Between two shapes of cell, for 120 donors and acceptors in r²SCAN, the dopant's effect on the Fermi level differed by a median of 0.006 eV (2% of its depth), and for one in ten by over 0.04 eV (9%). Its effect on the mass differed by under 4% of the mass for nine in ten."], "members": [{"member": "S", "note": "In HSE06, r²SCAN, TASK and LAK its effect on the Fermi level is uncertain.", "HSE06": 2.0, "r²SCAN": 4.0, "TASK": 3.0, "LAK": 4.0}, {"member": "Se", "HSE06": 1.0, "r²SCAN": 3.0, "TASK": 2.0, "LAK": 3.0}, {"member": "Te", "HSE06": -1.0, "r²SCAN": 1.0, "TASK": 0.0, "LAK": 1.0}], "agreement": {"margin": 8.0, "all methods": {"on_each_member's_sign": {"agree": 0, "disagree": 0, "too_close_to_tell": 3}, "on_each_pair's_order": {"agree": 0, "disagree": 0, "too_close_to_tell": 3}}, "r²SCAN against HSE06": {"on_each_member's_sign": {"agree": 0, "disagree": 0, "too_close_to_tell": 3}, "on_each_pair's_order": {"agree": 0, "disagree": 0, "too_close_to_tell": 3}, "mean_difference": 2.0, "mean_absolute_difference_as_percent_of_the_mean_size": null, "mean_absolute_difference_in_changes_between_members_as_percent_of_their_mean_size": null}, "TASK against HSE06": {"on_each_member's_sign": {"agree": 0, "disagree": 0, "too_close_to_tell": 3}, "on_each_pair's_order": {"agree": 0, "disagree": 0, "too_close_to_tell": 3}, "mean_difference": 1.0, "mean_absolute_difference_as_percent_of_the_mean_size": null, "mean_absolute_difference_in_changes_between_members_as_percent_of_their_mean_size": null}, "LAK against HSE06": {"on_each_member's_sign": {"agree": 0, "disagree": 0, "too_close_to_tell": 3}, "on_each_pair's_order": {"agree": 0, "disagree": 0, "too_close_to_tell": 3}, "mean_difference": 2.0, "mean_absolute_difference_as_percent_of_the_mean_size": null, "mean_absolute_difference_in_changes_between_members_as_percent_of_their_mean_size": null}}}, {"quantity": "the scattering potential for electrons, in eV Å³", "methods_and_checks": ["Plane-wave PAW calculations in VASP 6.6.1 (our patched build) of ordered supercells with the undoped lattice, on r²SCAN's structures (with rVV10 in a layered host), with no spin–orbit coupling. Our own script unfolds their bands onto the host's. The array folds host states near the conduction edge onto each other, and the dopant's self-consistent potential mixes them. The scattering potential is the root-mean-square matrix element between those that first become nearly level, about 0.22 eV from the edge and 1.31 Å⁻¹ apart, times the cell's volume. Where a second band is nearly level at the same wavevector, the mean includes the element with it too, which may be zero by symmetry. In the Born approximation the rate of scattering between them goes as its square. It isn't a mobility, and says nothing of scattering between other states. It's left out where the dopant mixes them strongly with further levels. It hasn't been checked against measurements."], "members": [{"member": "S", "note": "In HSE06, r²SCAN, TASK and LAK its effect on the Fermi level is uncertain.", "HSE06": 21.0, "r²SCAN": 18.0, "TASK": 12.0, "LAK": 14.0}, {"member": "Te", "HSE06": 10.0, "r²SCAN": 8.0, "TASK": 7.0, "LAK": 5.0}], "agreement": {"margin": 10.0, "all methods": {"on_each_member's_sign": {"agree": 1, "disagree": 0, "too_close_to_tell": 1}, "on_each_pair's_order": {"agree": 0, "disagree": 0, "too_close_to_tell": 1}}, "r²SCAN against HSE06": {"on_each_member's_sign": {"agree": 1, "disagree": 0, "too_close_to_tell": 1}, "on_each_pair's_order": {"agree": 0, "disagree": 0, "too_close_to_tell": 1}, "mean_difference": -2.5, "mean_absolute_difference_as_percent_of_the_mean_size": 16.1, "mean_absolute_difference_in_changes_between_members_as_percent_of_their_mean_size": 9.1}, "TASK against HSE06": {"on_each_member's_sign": {"agree": 1, "disagree": 0, "too_close_to_tell": 1}, "on_each_pair's_order": {"agree": 0, "disagree": 0, "too_close_to_tell": 1}, "mean_difference": -6.0, "mean_absolute_difference_as_percent_of_the_mean_size": 38.7, "mean_absolute_difference_in_changes_between_members_as_percent_of_their_mean_size": 54.5}, "LAK against HSE06": {"on_each_member's_sign": {"agree": 1, "disagree": 0, "too_close_to_tell": 1}, "on_each_pair's_order": {"agree": 0, "disagree": 0, "too_close_to_tell": 1}, "mean_difference": -6.0, "mean_absolute_difference_as_percent_of_the_mean_size": 38.7, "mean_absolute_difference_in_changes_between_members_as_percent_of_their_mean_size": 18.2}}}]}